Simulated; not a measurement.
{"formula": "LiNbO3", "space_group": "Amm2", "property": "refractive index and optical absorption", "method": {"name": "r²SCAN by independent particles, moved to HSE06's gap, without excitons, local fields, phonons or spin–orbit coupling", "program": "dft", "known_error": "In our tests on 54 crystals with direct gaps over 1.2 eV, it missed the refractive index measured below the gap by 3% on average, while Abbe numbers were about a quarter too high, and absorption near the edge was often only half the measured."}, "notes": ["The onsets share the error of HSE06's gap. In our tests on 25 oxides of early transition metals to which it gave 2 to 4 eV, HSE06 missed the measured gap, mostly an edge of absorption, by 0.4 eV on average, and was usually too wide.", "The remaining notes are on the crystal's structure and ground state.", "The gap in r²SCAN is typically 20 to 30% too narrow, by our tests."], "structure": {"cell": {"a": 3.881, "b": 7.664, "c": 8.049}, "sites": [["Li", "2a", 0, 0, -0.0022], ["Li", "2a", 0, 0, 0.5], ["Nb", "4e", 0.5, 0.2438, 0.6594], ["O", "2b", 0.5, 0, 0.1682], ["O", "2b", 0.5, 0, 0.5712], ["O", "4d", 0, 0.2478, 0.6114], ["O", "4e", 0.5, 0.1931, 0.877]], "relaxed_in": "r²SCAN", "starting_structure": "a calculated one from the Alexandria database"}, "values": {"refractive_index_at_long_wavelengths": 2.07, "electronic_permittivity": 4.29, "refractive_index_at_589_nm": 2.13, "refractive_index_at_589_nm_by_polarisation": {"along a": 2.12, "along b": 2.15, "along c": 2.11}, "birefringence_at_long_wavelengths": 0.022, "birefringence_at_589_nm": 0.037, "abbe_number": 25, "onset_of_direct_absorption_at_1_per_μm_eV": 4.16, "onset_above_band_gap_eV": 0.67, "onset_of_direct_absorption_at_10_per_μm_eV": 5.03, "direct_absorption_at_589_nm_per_μm": 0, "efficiency_of_an_ideal_solar_cell_0.5_μm_thick_by_direct_absorption_percent": 0.0}, "measured": ["Measured on LiNbO3 (R3c): electronic permittivity 4.5 (single crystal, at 1060 nm, square of refractive index at 1.06 um).", "Measured on LiNbO3 (R3c): refractive index 2.2 (average index).", "Measured on LiNbO3 (trigonal 3m, R3c): refractive index 2.272 (in the basal plane).", "Measured on LiNbO3 (trigonal, R3c): refractive index 2.2 (single crystal, at 633 nm, along c).", "Measured on LiNbO3 (R3c): refractive index 2.31 (average index).", "Measured on LiNbO3 (R3c): refractive index 2.3 (single crystal, in the basal plane, typical value).", "Measured on LiNbO3 (R3c): refractive index 2.2 (along c, typical value).", "Measured on LiNbO3 (R3c): refractive index 2.2 (at 1500 nm, in the basal plane).", "Measured on LiNbO3 (R3c): size of the birefringence 0.09 (single crystal, at 589 nm).", "Measured on LiNbO3 (R3c): size of the birefringence 0.0919 (single crystal, at 600 nm)."], "ground_state": {"method": "r²SCAN", "program": "dft", "energy_above_hull_meV_per_atom": 81, "magnetic_order": "none"}, "notes_on_the_results": {"notes": ["Every transition is moved up by 1.01 eV, which makes the least direct gap 3.96 eV, as in HSE06. The band gap in HSE06 is 3.49 eV, and without phonons nothing is absorbed between the two.", "The transition across r²SCAN's least direct gap, at Γ, is forbidden or nearly so: its Kane energy 2|p|²/m is under 0.01 eV. The first transition at that point whose mean Kane energy is 1 eV or more lies 0.45 eV higher.", "Some polarisation reaches 1 per μm at 4.12 eV, and at 5.35 eV all of them do, a spread of 1.23 eV. By axis, it is first reached at 4.12 eV along a, 4.20 eV along b and 5.35 eV along c.", "Up to 11 eV, the mean ε₂, smoothed by 0.1 eV, has peaks of 10 at 6.8 eV and 4.8 at 9.5 eV.", "The remaining notes are on the crystal's structure and ground state.", "The crystal lies 81 meV per atom above another structure of this formula, a measured one (COD 2101175) in space group R3c."]}, "run_times": {"this_property": ["HSE06 single point with band energies (10 atoms, 90 k-points, bands at 5 k-points): 15 s on 16 vCPUs (AMD EPYC).", "r²SCAN single point with independent-particle optics (10 atoms, 128 k-points, 72 bands, k·p interpolation between the k-points): 38 s on 4 vCPUs (AMD EPYC).", "r²SCAN single point with independent-particle optics (10 atoms, 128 k-points, 1 k-point for the optics, 26 empty bands): 14 s on 4 vCPUs (AMD EPYC).", "Together these used 7.5 vCPU-minutes."]}}